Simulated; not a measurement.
{"formula": "CuTiSn2S5", "space_group": "Cmc2_1", "property": "Mössbauer parameters", "of": {"nucleus": "119Sn"}, "method": {"name": "r²SCAN+rVV10", "program": "dft", "known_error": "In our tests its isomer shifts missed 27 measured ones by 0.12 mm/s on average, and its splittings were typically a quarter off, and too large for tin(II)."}, "notes": ["The parameters are for atoms at rest. Velocities are for the γ ray of 23.87 keV. The splitting has the sign of eQVzz, for the excited level's tabulated quadrupole moment Q of −132 mb (Stone, IAEA, INDC(NDS)-0833, 2021). A site's number counts its element's sites in the structure's order.", "The isomer shift is against CaSnO₃ or SnO₂, from the density at the nucleus by a straight line that is fitted to the measured shifts of 27 sites. How well it ranks similar crystals hasn't been tested.", "Spin–orbit coupling is left out, which can move the gradients at and beside Sn. In our tests it moved some heavy elements' by next to nothing, and Bi's in Bi₂Se₃ by over half.", "Where the asymmetry is near 1, the signs and Vzz's axis say little."], "caution": "The crystal's structure or ground state is in some doubt; see the notes after the results.", "values": {"sites": {"Sn1": {"isomer_shift_mm_per_s": 2.77, "quadrupole_splitting_mm_per_s": -0.82, "Vzz_1e21_V_per_m2": 9.52, "asymmetry": 0.47, "Vzz_axis": "at 77° to its shortest bond (to S)"}, "Sn2": {"isomer_shift_mm_per_s": 3.54, "quadrupole_splitting_mm_per_s": 0.92, "Vzz_1e21_V_per_m2": -10.0, "asymmetry": 0.84, "Vzz_axis": "at 47° to its shortest bond (to S)"}}, "mean_isomer_shift_mm_per_s": 3.15}, "structure": {"cell": {"a": 3.623, "b": 16.453, "c": 12.204}, "sites": [["Cu", "4a", 0, 0.0812, 0], ["Ti", "4a", 0, 0.2918, 0.4323], ["Sn", "4a", 0, 0.3841, 0.795], ["Sn", "4a", 0, 0.3983, 0.17], ["S", "4a", 0, 0.0181, 0.1652], ["S", "4a", 0, 0.1372, 0.4399], ["S", "4a", 0, 0.2116, 0.06], ["S", "4a", 0, 0.225, 0.7873], ["S", "4a", 0, 0.4345, 0.3901]], "relaxed_in": "r²SCAN+rVV10", "starting_structure": "a calculated one from the Alexandria database"}, "ground_state": {"method": "r²SCAN+rVV10", "program": "dft", "energy_above_hull_meV_per_atom": 79, "magnetic_order": "none"}, "notes_on_the_results": {"notes": ["By Löwdin's projections, Sn1's valence shell holds 1.61 s and 1.79 p electrons, of which the p orbital along the axis of Vzz holds 0.54 electrons, and the two across it 0.62 each on average; Sn2's valence shell holds 1.82 s and 1.67 p electrons, of which the p orbital along the axis of Vzz holds 0.63 electrons, and the two across it 0.52 each on average. These counts move charge from anions to cations, so they compare only between sites with like neighbours, and to about 0.03 electron. In our tests an imbalance of under 0.2 electron followed the gradient poorly. In a few test crystals an s electron was worth about +3.6 mm/s of shift, and a p electron −0.4.", "The remaining notes are on the crystal's structure and ground state.", "The crystal's relaxation moved far from the starting structure.", "The crystal's strongest bonds, judged by their lengths, formed layers before its relaxation, and now form a three-dimensional network."]}, "run_times": {"this_property": ["r²SCAN+rVV10 single point with electric field gradients, 2 runs (18 atoms): 25 s (240 k-points) and 56 s (640 k-points) on 16 vCPUs (AMD EPYC).", "r²SCAN+rVV10 single point (18 atoms, 240 k-points): 37 s on 16 vCPUs (AMD EPYC).", "Together these used 31 vCPU-minutes."]}}